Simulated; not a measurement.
{"formula": "PbO2", "space_group": "P4_2/mnm", "property": "Seebeck coefficient against doping and temperature", "of": {"carriers": "electrons"}, "method": {"name": "Boltzmann equation at a constant relaxation time, on HSE06's bands with spin–orbit coupling, as our own script fitted them to its levels and r²SCAN's", "program": "The DFT code and BoltzTraP2 26.3.1", "known_error": "In our tests on five undoped semimetals at 300 K, it had the wrong sign in two, and missed the measured coefficients by 8 to 79 μV/K, while it gave another, Fe₂VAl, a false gap of about 1 eV. In later tests with the DFT code on ScAs and WSi₂, whose bands overlap by over 1 eV, it had the right signs, and missed their small coefficients by up to 7 μV/K. In our tests on 16 doped crystals with gaps under 1 eV in r²SCAN, it missed 66 measured coefficients by 20 μV/K in the median, and nine in ten by under 70."}, "notes": ["BoltzTraP2 interpolated the bands from 707 k-points that symmetry leaves distinct, and misses further points near the edges by about 2 meV.", "The undoped values hang on the gap, and the coefficient above all on the assumption that electrons and holes have the same relaxation time.", "Each mass is that of one parabolic band with as many electrons and the same conductivity or Seebeck coefficient. Those are of the electrons alone, and count the undoped crystal's own among them.", "The values without an axis are for grains of all orientations side by side.", "While one sign of carrier conducts, the coefficient depends on how the relaxation time changes with energy, and not on its length. The second set of values has scattering in proportion to the density of states, which in doped crystals missed measurements by more, nearly always falling short, and sometimes had the wrong sign.", "Doping only moves the Fermi level in the static crystal's bands, which is crude at 10²¹ per cm³. Phonon drag and polarons are left out, and whether the crystal can be so doped or so heated isn't calculated."], "caution": "Some of these results are doubtful; see the notes after them.", "structure": {"cell": {"a": 4.987, "c": 3.403}, "sites": [["Pb", "2a", 0, 0, 0], ["O", "4f", 0.3073, 0.3073, 0]], "relaxed_in": "r²SCAN", "starting_structure": "a calculated one from the Open Quantum Materials Database"}, "values": {"net_doping_per_cm3": [1e+18, 1e+19, 1e+20, 1e+21], "seebeck_coefficient_microvolt_per_K": {"300 K": [-72, -83, -22, null], "600 K": [-38, -62, -43, null], "900 K": [-32, -43, -61, null]}, "seebeck_coefficient_with_scattering_by_density_of_states_microvolt_per_K": {"300 K": [-111, -59, -8, null], "600 K": [-83, -72, -17, null], "900 K": [-68, -64, -27, null]}, "seebeck_coefficient_by_axis_microvolt_per_K": {"a": {"300 K": [-44, -81, -23, null], "600 K": [-9, -43, -44, null], "900 K": [-4, -21, -62, null]}, "c": {"300 K": [-117, -85, -21, null], "600 K": [-87, -91, -41, null], "900 K": [-76, -79, -60, null]}}, "conductivity_over_relaxation_time_1e18_per_ohm_m_s": {"300 K": [0.82, 2.0, 15, null], "600 K": [3.3, 3.7, 15, null], "900 K": [6.6, 6.9, 15, null]}, "conductivity_over_relaxation_time_by_axis_1e18_per_ohm_m_s": {"a": {"300 K": [0.76, 1.8, 13, null], "600 K": [3.0, 3.4, 13, null], "900 K": [6.1, 6.3, 13, null]}, "c": {"300 K": [0.93, 2.4, 19, null], "600 K": [3.7, 4.4, 18, null], "900 K": [7.5, 8.1, 18, null]}}, "undoped_seebeck_coefficient_microvolt_per_K": {"300 K": -58, "600 K": -35, "900 K": -30}, "undoped_seebeck_coefficient_with_scattering_by_density_of_states_microvolt_per_K": {"300 K": -117, "600 K": -84, "900 K": -69}, "undoped_seebeck_coefficient_by_axis_microvolt_per_K": {"a": {"300 K": -25, "600 K": -4, "900 K": -2}, "c": {"300 K": -115, "600 K": -86, "900 K": -76}}, "undoped_conductivity_over_relaxation_time_1e18_per_ohm_m_s": {"300 K": 0.76, "600 K": 3.2, "900 K": 6.5}, "undoped_conductivity_over_relaxation_time_by_axis_1e18_per_ohm_m_s": {"a": {"300 K": 0.71, "600 K": 3.0, "900 K": 6.1}, "c": {"300 K": 0.85, "600 K": 3.7, "900 K": 7.5}}, "undoped_carriers_of_each_sign_per_cm3": {"300 K": 3.4e+18, "600 K": 1.5e+19, "900 K": 3.3e+19}, "fermi_level_above_the_conduction_band_bottom_eV": {"300 K": [0.05, 0.11, 0.49, null], "600 K": [0.14, 0.16, 0.49, null], "900 K": [0.23, 0.24, 0.48, null]}, "conductivity_mass_in_electron_masses": {"300 K": [0.14, 0.15, 0.19, null], "600 K": [0.15, 0.15, 0.19, null], "900 K": [0.16, 0.17, 0.19, null]}, "seebeck_mass_in_electron_masses": {"300 K": [0.14, 0.14, 0.16, null], "600 K": [0.14, 0.14, 0.15, null], "900 K": [0.14, 0.14, 0.16, null]}, "highest_power_factor_over_relaxation_time_1e10_W_per_m_K2_s": {"300 K": 1.4, "600 K": 3.1, "900 K": 5.7}, "doping_at_that_power_factor_per_cm3": {"300 K": 1e+19, "600 K": 4e+19, "900 K": 1e+20}, "seebeck_coefficient_at_that_power_factor_microvolt_per_K": {"300 K": -83, "600 K": -66, "900 K": -60}, "gap_of_these_bands_eV": 0.07}, "ground_state": {"method": "r²SCAN", "program": "dft", "energy_above_hull_meV_per_atom": 0, "magnetic_order": "none"}, "notes_on_the_results": {"notes": ["The bands are r²SCAN's, corrected by a fit to HSE06's own levels at 84 k-points. Near the edges the fit misses a point that is left out of it by about 14 meV, on average.", "The bands have a gap of 0.07 eV, against next to no gap or overlap in r²SCAN with spin–orbit coupling. A narrow gap or an overlap can change much with the method, and these results with it.", "Within 0.3 eV of their bottom, the conduction bands have minima at Γ (one valley).", "If the real crystal has a gap, even HSE06 may leave it too narrow or closed, since the structure was relaxed without one, which can move the bonds that set it.", "The undoped crystal's own electrons and holes change the coefficient by 10 μV/K or more up to 10¹⁸ per cm³ at 300 K, up to 10¹⁹ at 600 K and up to 10¹⁹ at 900 K, and the second set's often at heavier doping and lower temperature too. Those values hang on the gap, and on giving electrons and holes the same relaxation time.", "A null Seebeck coefficient at one doping is where the Fermi level would lie over 0.5 eV beyond the gap, which wasn't calculated.", "The highest power factor is sought among the dopings of 10¹⁷ to 10²¹ per cm³ that give the coefficient the carriers' own sign, and leave the Fermi level within 0.5 eV of the gap. At 300, 600 and 900 K its coefficient is under 100 μV/K in size, so the carriers' own conduction of heat would leave a poor thermoelectric.", "The remaining notes are on the crystal's structure and ground state.", "The crystal's relaxation began in space group Pnnm with 6 atoms in the primitive cell, and ended within 0.03 Å of the higher symmetry of space group P4_2/mnm.", "The ground state's bands, in r²SCAN, touch or overlap only slightly, and that functional can close a real gap."]}, "run_times": {"this_property": ["r²SCAN+SOC single point with band energies, 8 runs (6 atoms, 588 k-points): from 5 s (bands at 28 k-points) to 23 s (bands at 213 k-points) on 16 vCPUs, summing to 95 s.", "Gaussian-process model of a hybrid's correction to the bands, 4 runs: 3 to 5 s each on 4 vCPUs (AMD EPYC), summing to 14 s.", "HSE06+SOC single point with band energies, 3 runs (6 atoms, 108 k-points, light settings): from 22 s (bands at 17 k-points) to 35 s (bands at 22 k-points) on 16 vCPUs (AMD EPYC), summing to 81 s.", "BoltzTraP2, band interpolation and Boltzmann transport (6 atoms, 7 bands, 707 irreducible k-points): 40 s on 4 vCPUs (AMD EPYC).", "BoltzTraP2, band interpolation and search for valleys (6 atoms, 7 bands, 707 irreducible k-points): 33 s on 4 vCPUs (AMD EPYC).", "Together these used 53 vCPU-minutes."]}}